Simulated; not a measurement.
{"formula": "LaRh2Bi", "space_group": "R-3m", "property": "Bader charges", "method": {"name": "r²SCAN, with Bader's analysis of the density", "program": "our DFT code", "known_error": "In our tests on over 100 crystals, our DFT code's and VASP's mean charges of an element differed by 0.01 e in the median, and by about 0.3 e at most, in perchlorates, where our DFT code's match a calculation with all the electrons."}, "notes": ["A Bader charge is not an oxidation state: in a salt it's usually smaller, and in an alloy it also counts how the atoms share the space.", "Our own script averages the atoms' charges, and gives any maximum of the density on a bond between two like atoms of a non-metal or metalloid to those atoms.", "Electrons between the atoms, as in an electride, count as an atom's unless the density has a maximum there.", "The values leave out spin–orbit coupling."], "values": {"mean_charges_e": {"La": 1.53, "Rh": -0.74, "Bi": -0.05}, "mean_basin_volumes_Å3": {"La": 21.8, "Rh": 21.3, "Bi": 25.2}}, "structure": {"cell": {"a": 4.68, "c": 14.179}, "sites": [["La", "3a", 0, 0, 0], ["Rh", "6c", 0, 0, 0.205], ["Bi", "3b", 0, 0, 0.5]], "relaxed_in": "r²SCAN", "starting_structure": "a calculated one from the Alexandria database"}, "ground_state": {"method": "r²SCAN", "program": "our DFT code", "energy_above_hull_meV_per_atom": 111, "magnetic_order": "none"}, "run_times": {"this_property": ["Our DFT code, r²SCAN single point with Bader charges (4 atoms, 14×14×14 k-mesh): 68 s on 4 vCPUs (Intel Xeon)."]}}